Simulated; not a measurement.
{"formula": "Ce8Gd2O19", "space_group": "P-4m2", "property": "electric field gradients and quadrupole couplings", "method": {"name": "r²SCAN", "program": "dft", "known_error": "In our tests on 74 crystals, none a known magnet or with a U, 83 quadrupole couplings lay typically 10% from the measured ones, but small ones can be far off, and in four salts with nearly degenerate d orbitals Fe's Mössbauer splittings were mostly 1.6 to 3 times too large."}, "notes": ["The gradients are for atoms at rest. Vzz is the tensor's principal value of largest size. A coupling is the size of eQVzz/h, for the isotope's tabulated quadrupole moment Q (Stone, IAEA, INDC(NDS)-0833, 2021). A site's number counts its element's sites in the structure's order.", "Spin–orbit coupling is left out, which can move the gradients at and beside Ce and Gd. In our tests it moved some heavy elements' by next to nothing, and Bi's in Bi₂Se₃ by over half.", "The gradient at Gd is less sure than the known error says: in our tests on three metals, Gd's was 0.4 to 1.6 times the measured one.", "The gradients are those of the magnetic state, whose order, uneven filling of the orbitals or slight distortion can give a site a gradient or an asymmetry that the structure's symmetry forbids. Where it makes a site's atoms differ, the largest is given. An NQR line leaves out the hyperfine field of that order, which would split it.", "The remaining notes are on the crystal's structure and ground state.", "The gap in r²SCAN is typically 20 to 30% too narrow, by our tests.", "r²SCAN can choose the wrong magnetic order, or give one to a crystal that really has none."], "caution": "Some of these results are doubtful; see the notes after them.", "structure": {"cell": {"a": 3.846, "c": 27.22}, "sites": [["Ce", "2g", 0, 0.5, 0.0499], ["Ce", "2g", 0, 0.5, 0.2497], ["Ce", "2g", 0, 0.5, 0.6502], ["Ce", "2g", 0, 0.5, 0.8502], ["Gd", "2g", 0, 0.5, 0.4443], ["O", "1a", 0, 0, 0], ["O", "1b", 0.5, 0.5, 0], ["O", "1c", 0.5, 0.5, 0.5], ["O", "2e", 0, 0, 0.1004], ["O", "2e", 0, 0, 0.2011], ["O", "2e", 0, 0, 0.3026], ["O", "2e", 0, 0, 0.4062], ["O", "2f", 0.5, 0.5, 0.0994], ["O", "2f", 0.5, 0.5, 0.1984], ["O", "2f", 0.5, 0.5, 0.2969], ["O", "2f", 0.5, 0.5, 0.3946]], "relaxed_in": "r²SCAN", "starting_structure": "a calculated one from the Materials Project"}, "values": {"sites": {"Ce1": {"Vzz_1e21_V_per_m2": null}, "Ce2": {"Vzz_1e21_V_per_m2": null}, "Ce3": {"Vzz_1e21_V_per_m2": null}, "Ce4": {"Vzz_1e21_V_per_m2": null}, "Gd": {"Vzz_1e21_V_per_m2": -12.1, "asymmetry": 0.37, "isotope": "155Gd", "quadrupole_coupling_size_MHz": 370, "highest_NQR_line_MHz": 189}, "O1": {"Vzz_1e21_V_per_m2": 0.047, "asymmetry": 0.0, "Vzz_axis": "along c", "isotope": "17O", "quadrupole_coupling_size_MHz": 0.029, "highest_NQR_line_MHz": 0.009}, "O2": {"Vzz_1e21_V_per_m2": -0.055, "asymmetry": 0.0, "Vzz_axis": "along c", "isotope": "17O", "quadrupole_coupling_size_MHz": 0.034, "highest_NQR_line_MHz": 0.01}, "O3": {"Vzz_1e21_V_per_m2": -3.85, "asymmetry": 0.01, "Vzz_axis": "along c", "isotope": "17O", "quadrupole_coupling_size_MHz": 2.38, "highest_NQR_line_MHz": 0.714}, "O4": {"Vzz_1e21_V_per_m2": -0.087, "asymmetry": 0.33, "Vzz_axis": "at right angles to c", "isotope": "17O", "quadrupole_coupling_size_MHz": 0.054, "highest_NQR_line_MHz": 0.016}, "O5": {"Vzz_1e21_V_per_m2": -0.2, "asymmetry": 0.09, "Vzz_axis": "at right angles to c", "isotope": "17O", "quadrupole_coupling_size_MHz": 0.124, "highest_NQR_line_MHz": 0.037}, "O6": {"Vzz_1e21_V_per_m2": -0.46, "asymmetry": 0.13, "Vzz_axis": "at right angles to c", "isotope": "17O", "quadrupole_coupling_size_MHz": 0.282, "highest_NQR_line_MHz": 0.084}, "O7": {"Vzz_1e21_V_per_m2": -1.57, "asymmetry": 0.86, "Vzz_axis": "at right angles to c", "isotope": "17O", "quadrupole_coupling_size_MHz": 0.971, "highest_NQR_line_MHz": 0.263}, "O8": {"Vzz_1e21_V_per_m2": 0.093, "asymmetry": 0.47, "Vzz_axis": "at right angles to c", "isotope": "17O", "quadrupole_coupling_size_MHz": 0.058, "highest_NQR_line_MHz": 0.017}, "O9": {"Vzz_1e21_V_per_m2": 0.21, "asymmetry": 0.11, "Vzz_axis": "at right angles to c", "isotope": "17O", "quadrupole_coupling_size_MHz": 0.129, "highest_NQR_line_MHz": 0.039}, "O10": {"Vzz_1e21_V_per_m2": 0.43, "asymmetry": 0.15, "Vzz_axis": "at right angles to c", "isotope": "17O", "quadrupole_coupling_size_MHz": 0.264, "highest_NQR_line_MHz": 0.079}, "O11": {"Vzz_1e21_V_per_m2": -0.61, "asymmetry": 0.07, "Vzz_axis": "along c", "isotope": "17O", "quadrupole_coupling_size_MHz": 0.376, "highest_NQR_line_MHz": 0.113}}}, "ground_state": {"method": "r²SCAN", "program": "dft", "energy_above_hull_meV_per_atom": 30, "magnetic_order": "antiferromagnetic"}, "notes_on_the_results": {"notes": ["In 10²¹ V/m², Vzz comes out as −0.92 (asymmetry 0.88) at Ce1, −2.81 (asymmetry 0.71) at Ce2, −5.76 (asymmetry 0.57) at Ce3 and −1.44 (asymmetry 0.84) at Ce4. That isn't given as a value, since the f shell may be partly filled, and this calculation can't be relied on for which of its orbitals are filled.", "By Löwdin's projections, O11's p orbital along the axis of Vzz holds 1.63 electrons, and the two across it 1.61 each on average; O3's p orbital along the axis of Vzz holds 1.71 electrons, and the two across it 1.66 each on average; O7's p orbital along the axis of Vzz holds 1.63 electrons, and the two across it 1.63 each on average. These counts move charge from anions to cations, so they compare only between sites with like neighbours, and to about 0.03 electron. In our tests an imbalance of under 0.2 electron followed the gradient poorly.", "Where the asymmetry is near 1, Vzz's sign and axis say little."]}, "run_times": {"this_property": ["r²SCAN single point with electric field gradients (58 atoms, 50 k-points, spin-polarised): 6.2 min on 16 vCPUs (Intel Xeon).", "r²SCAN single point (58 atoms, 50 k-points, spin-polarised): 7.1 min on 16 vCPUs (Intel Xeon).", "Together these used 3.5 vCPU-hours."]}}